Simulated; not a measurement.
{"fragment": "Ni(tmeda)Cl2", "formula": "NiC6H16N2Cl2", "covered_by": "Ni*, 12 in the cell, or 7.8 a nm²", "abbreviations": {"tmeda": "tetramethylethylenediamine, C6H16N2"}, "face": "NiSi(111)", "about": "Part of a network of reactions for the thermal atomic layer deposition of NiSi on itself. The slab was cut from the crystal at rev-vdW-DF2's lattice (a = 5.156, b = 3.364, c = 5.600 Å), and is 8.2 Å thick, with its lowest 57% of atoms held and Ni and Si outermost. In rev-vdW-DF2 it had the lowest surface energy, by only 1 to 3%, of 39 endings of 9 low-index faces that aren't polar, each in its smallest cell, at chemical potentials midway between those of the film's equilibria with its two neighbouring solids. In rev-vdW-DF2's tests of this slab with Cl, CO and an adatom, a finer k-mesh than the energies' moved an energy of adsorption by up to 0.01 eV (0.8%), a wider cell (where the site was the same) by 0.009 eV (0.7%), and more held layers by 0.03 eV (2.3%), where the percentages are of those energies' mean size.", "method": "Plane-wave PAW DFT in our DFT code. rev-vdW-DF2 made the structures and vibrations, from starts that learned potentials proposed, and r²SCAN+rVV10, optB88-vdW and RPBE are single points on those structures. optB88-vdW is close kin to rev-vdW-DF2, so their agreement shows little. RPBE has no dispersion, so it binds large fragments too weakly, to the slab and to each other. A star marks what is adsorbed. Energies are electronic, with no zero-point energy unless they say so. PET-MAD ran with D3 dispersion. The slab is Ni56Si64, with its lowest 68 atoms held, in a cell of 1.54 nm² by 27.5 Å, with a dipole correction. Its k-mesh is 2×2 shifted for structures and 3×3 shifted for energies, which are extrapolated from a Gaussian smearing of 0.2 eV. Each energy had a search for lower electronic states. rev-vdW-DF2's also tested for a magnet, and the other methods have spin only where it found one. But r²SCAN+rVV10, which favours magnets, was tried with spin on this layer in any case. In a bond or a structure the slab's atoms are marked (s) and the layer's (l), and z is from the slab's highest atom under the layer alone. Atoms count as bonded within 1.22 times the sum of their covalent radii plus 0.1 Å, and hollows of different stacking aren't told apart. Wavenumbers are with the slab held still, so by the reduced mass the stretch of a bond to one of its atoms is too low, by up to about half where that atom is much the lighter. The layer is held still too, so the stretch of a heavy atom's bond to one of its light atoms can be several times too low. The layer serves as the surface. Its atoms stay near their places in the lowest arrangement found in which all touch the slab, and none of the slab's moves by over about 1.8 Å. Each energy is taken against that layer alone. Whatever the equation names is added to the whole layer. Whether such a layer would form, or last at a process's temperature, isn't tested here.", "the_layer_alone_in_rev-vdW-DF2": {"copies_by_their_bonds": {"Ni to 4 Ni and 4 Si": 4, "Ni to 1 Ni and 4 Si": 4, "Ni to 2 Ni and 3 Si": 4}, "contacts_of_bonding_length_between_copies": {"Ni–Ni": 12}, "it_rebuilds_the_face": "It moves atoms of the slab by up to about 1.1 Å."}, "known_errors": ["Against 9 binding energies of H, O and small molecules on Ru, Rh and Ir, derived from measurements, the mean absolute error was 0.33 eV (29% of the mean size) in rev-vdW-DF2, 0.49 (43%) in r²SCAN+rVV10, 0.33 (29%) in optB88-vdW and 0.29 (25%) in RPBE. In rev-vdW-DF2, all of them were too strong. RPBE's error is mostly that of NH₃ and two alkanes, which it binds too weakly or not at all. In rev-vdW-DF2, 7 differences between them of over 0.2 eV (0.61 on average) were 25% off, and 100% had the right sign. So rev-vdW-DF2 missed our pass mark (0.2 eV and 25%, with differences under 50% off and 85% right in sign). Trends between faces are barely tested. No measured case had a halogen, a precursor or a large ligand, or was on Mo or a compound.", "In all 26 whole reactions that were checked against tabulated enthalpies (of metal halides, carbonyls and RuO₄), all four methods put the way from the gaseous precursor to the film too far uphill, by a mean 1.6 to 1.9 eV a molecule (47% to 57% of the mean size). Their spread doesn't show this error, and how it's shared among the steps is unknown.", "That check is of clean faces. Among spectators only two values were checked, water's binding among O on Ru and CO's barrier to burning among O on Rh (with 0.44 of a layer, against the measured 0.5), and the mean absolute error was 0.18 eV (20% of the mean size) in rev-vdW-DF2, 0.33 (37%) in r²SCAN+rVV10, 0.18 (21%) in optB88-vdW and 0.27 (30%) in RPBE. These are too few for a pass.", "A lower arrangement may exist. A fragment that is no step's reactant has seldom had such a start.", "Of 161 random states and tops on covered faces, a search twice as long from another seed found one lower by over 0.1 eV for 29 (18%), by 1.12 eV at most, and only a higher one for 25. It found one for 1 of the 2 that had none.", "In 14 random cases with no spin in the narrower cells, VASP's r²SCAN+rVV10 gave the saddles' heights over their two ends within 0.008 eV of this program's on average (1.0% of their mean size), and 0.04 eV at worst."], "search": "The learned potential PET-MAD relaxed 112 starts, and then 96 changes to the lowest. The starts brought the free molecule down onto the layer, so a lower form may lie behind a barrier. Another learned potential relaxed the lowest again, with more starts. DFT relaxed 4 of the proposed structures.", "reaction": "Ni(tmeda)Cl2(g) → Ni(tmeda)Cl2*", "its_energy_eV": {"covered": {"rev-vdW-DF2": -2.76, "r²SCAN+rVV10": -2.61, "optB88-vdW": -2.91, "RPBE": -0.96, "range": "1.95 eV, 84% of their mean size (0.30 eV without RPBE)", "signs": "agree"}}, "in_rev-vdW-DF2": {"bonded": "Ni to 1 Ni and 1 Si; Cl to 1 Ni (×2)", "bonds_to_the_slab_Å": {"Ni1–Si(s)": [2.31], "Ni1–Ni(l)": [2.71], "Cl26–Ni(l)": [2.23], "Cl27–Ni(l)": [2.23]}, "own_bonds_Å": {"Ni1–N6": 2.06, "C2–N6": 1.49, "N6–C7": 1.48, "N6–C11": 1.49, "C11–C14": 1.51, "Ni1–N17": 2.27, "C14–N17": 1.47, "N17–C18": 1.47, "N17–C22": 1.47, "Ni1–Cl26": 2.52, "Ni1–Cl27": 2.27}, "bader_charge_e": -0.36, "bader_charges_e": {"Ni1": 0.5, "C2": 0.27, "N6": -0.92, "C7": 0.27, "C11": 0.3, "C14": 0.32, "N17": -0.94, "C18": 0.3, "C22": 0.3, "Cl26": -0.56, "Cl27": -0.52}, "work_function_eV": {"the_layer_alone": 4.9, "with_it": 3.83}, "moment_of_the_cell_μB": 0.61, "wavenumbers_cm-1": "43 45 55 65 84 94 102 116 131 159 169 178 191 216 229 235 251 258 267 269 274 283 312 371 390 429 444 457 487 583 763 787 918 941 975 998 1005 1030 1056 1077 1080 1107 1143 1164 1195 1215 1236 1268 1270 1335 1369 1385 1388 1410 1416 1417 1423 1428 1432 1437 1442 1444 1447 1457 1463 2883 2886 2893 2897 2905 2911 2976 2984 3001 3006 3007 3011 3041 3047 3052 3055", "structure_Å": "Ni1 0.00 0.00 2.33; C2 0.50 -2.89 2.48; H3 0.82 -2.98 1.43; H4 0.90 -3.76 3.04; H5 -0.59 -2.90 2.51; N6 1.05 -1.63 3.03; C7 2.51 -1.62 2.81; H8 2.96 -2.53 3.25; H9 2.95 -0.73 3.26; H10 2.72 -1.62 1.73; C11 0.84 -1.58 4.51; H12 1.28 -2.49 4.97; H13 1.39 -0.71 4.89; C14 -0.63 -1.47 4.85; H15 -0.77 -1.48 5.95; H16 -1.18 -2.34 4.46; N17 -1.19 -0.26 4.24; C18 -0.94 0.92 5.10; H19 -1.32 1.81 4.61; H20 -1.43 0.79 6.09; H21 0.14 1.05 5.25; C22 -2.64 -0.42 4.04; H23 -3.06 0.50 3.61; H24 -2.83 -1.25 3.34; H25 -3.15 -0.63 5.00; Cl26 1.85 1.65 2.78; Cl27 -1.42 1.73 1.94; Si(s) 0.75 -0.18 0.15; Ni(l) -1.66 0.35 0.21; Ni(l) 2.37 1.43 0.63"}, "notes": ["So that value says nothing of the layer's effect, and isn't given.", "Each method takes the free molecule at its own lowest spin, with 0 unpaired electrons in rev-vdW-DF2, but 2 in r²SCAN+rVV10 and 2 in RPBE. On the surface they all began from rev-vdW-DF2's spin, so one that favours another may bind it too weakly, by up to several tenths of an eV."], "doubts": ["Some of these results are doubtful; see the notes after them."], "notes_on_the_results": {"doubts": ["In rev-vdW-DF2 1 of 4 starts of Ni(tmeda)Cl2* didn't stay as they were. The lowest of those became Ni(tmeda)Cl* + Cl*, 0.62 eV below the given state, which may be short-lived.", "On PET-MAD 12 of 112 starts of Ni(tmeda)Cl2* broke up, so it may split as it lands. Its state is only the lowest that stayed whole."]}, "run_times": ["a search for a fragment's layers with the learned potential PET-MAD (157 atoms): 8,563 s on 16 vCPUs (AMD EPYC).", "anneals by molecular dynamics, and relaxations with a learned potential, and not DFT (132 atoms): 110 s on one shared H100.", "relaxations with a learned potential, and not DFT, 2 runs (132 to 159 atoms): 2 to 47 s each on one shared H100.", "rev-vdW-DF2 relaxation of a slab in our DFT code, 8 runs (132 to 159 atoms): 207 to 1,307 s each on 16 vCPUs (AMD EPYC, Intel Xeon).", "rev-vdW-DF2 single point on a slab in our DFT code, with a search for lower electronic states, 3 runs (132 atoms): 91 to 1,531 s each on 16 vCPUs (Intel Xeon).", "a search for a fragment's poses with the learned potential PET-MAD (159 atoms): 2,483 s on 16 vCPUs (Intel Xeon).", "r²SCAN+rVV10 single point on a slab in our DFT code, with a search for lower electronic states (132 atoms): 255 s on 16 vCPUs (AMD EPYC).", "optB88-vdW single point on a slab in our DFT code, with a search for lower electronic states (132 atoms): 203 s on 16 vCPUs (Intel Xeon).", "RPBE single point on a slab in our DFT code, with a search for lower electronic states (132 atoms): 84 s on 16 vCPUs (AMD EPYC).", "r²SCAN+rVV10 single point on a slab in our DFT code, with a search for lower electronic states, 2 runs (132 to 159 atoms): 396 to 1,363 s each on 32 vCPUs (AMD EPYC, Intel Xeon).", "rev-vdW-DF2 single point on a slab in our DFT code, with a search for lower electronic states (159 atoms): 942 s on 32 vCPUs (Intel Xeon).", "rev-vdW-DF2 force constants of an adsorbate by finite differences in our DFT code, 5 runs (159 atoms): 1,304 to 5,383 s each on 16 vCPUs (AMD EPYC, Intel Xeon).", "optB88-vdW single point on a slab in our DFT code, with a search for lower electronic states (159 atoms): 350 s on 32 vCPUs (AMD EPYC).", "RPBE single point on a slab in our DFT code, with a search for lower electronic states (159 atoms): 291 s on 32 vCPUs (Intel Xeon)."]}